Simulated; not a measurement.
{"series": "Ions by the loss of NH2 from HfClₙ(NH2), in the gas", "what_changes": "the number of Cl ligands, n", "about": "These values are gathered from the members' own records, and the series may have further members that aren't given here. A pair of members is compared in the methods that have both. The methods disagree on it if two put it in opposite orders, each by more than any stated margin, and it's otherwise too close to tell if one is within that margin. Signs are counted likewise. A percentage is null where the mean size is within the margin. Agreement between methods doesn't show that they're right.", "quantities": [{"quantity": "the threshold at 0 K of dissociative attachment, with the electron on what is lost, in eV", "methods_and_checks": ["A threshold is the least energy that an electron has to bring for the parts at rest, with no barrier or resonance calculated, and a negative one means that the step gives out energy. Single points in PySCF, in a triple-zeta basis with diffuse functions (quadruple zeta for CCSD(T)), on ωB97X-D3(BJ) structures, with a shared spin–orbit shift and, unless the value is vertical, zero-point energy. A member may never have been made. Each ion has the lowest form that any start reached. Other isomers weren't searched for, and may lie lower. Thresholds of attachment aren't checked against measurements."], "members": [{"member": "e⁻ + Hf(NH2) → Hf + NH2⁻", "note": "One determinant may give only part of the spin–orbit lowering of the free Hf, so thresholds that produce it may be too high.", "ωB97M-V": 3.73, "PBE0-D3(BJ)": 3.83, "r²SCAN-D4": 3.82, "B2GP-PLYP-D3(BJ)": 3.78, "CCSD(T)": 3.73}, {"member": "e⁻ + HfCl(NH2) → HfCl + NH2⁻", "note": "In the reference determinant of B2GP-PLYP-D3(BJ), HfCl is a mixture of spins (⟨S²⟩ is 0.90, against 0.75 for a pure doublet), which makes B2GP-PLYP-D3(BJ) less sure.", "ωB97M-V": 3.87, "PBE0-D3(BJ)": 3.98, "r²SCAN-D4": 4.01, "B2GP-PLYP-D3(BJ)": 3.95, "CCSD(T)": 3.85}, {"member": "e⁻ + HfCl2(NH2) → HfCl2 + NH2⁻", "note": "In the reference determinant of CCSD(T), HfCl2 is a mixture of spins (⟨S²⟩ is 0.51, against 0.00 for a pure singlet), which makes CCSD(T) and B2GP-PLYP-D3(BJ) less sure.", "ωB97M-V": 3.75, "PBE0-D3(BJ)": 4.03, "r²SCAN-D4": 4.11, "B2GP-PLYP-D3(BJ)": 3.92, "CCSD(T)": 3.76}, {"member": "e⁻ + HfCl3(NH2) → HfCl3 + NH2⁻", "ωB97M-V": 3.99, "PBE0-D3(BJ)": 4.0, "r²SCAN-D4": 3.96, "B2GP-PLYP-D3(BJ)": 4.02, "CCSD(T)": 3.9}], "agreement": {"margin": 0.05, "all methods": {"on_each_member's_sign": {"agree": 4, "disagree": 0}, "on_each_pair's_order": {"agree": 2, "disagree": 2, "too_close_to_tell": 2}}, "PBE0-D3(BJ) against ωB97M-V": {"on_each_member's_sign": {"agree": 4, "disagree": 0}, "on_each_pair's_order": {"agree": 2, "disagree": 0, "too_close_to_tell": 4}, "mean_difference": 0.125, "mean_absolute_difference_as_percent_of_the_mean_size": 3.3, "mean_absolute_difference_in_changes_between_members_as_percent_of_their_mean_size": 91.1}, "r²SCAN-D4 against ωB97M-V": {"on_each_member's_sign": {"agree": 4, "disagree": 0}, "on_each_pair's_order": {"agree": 2, "disagree": 2, "too_close_to_tell": 2}, "mean_difference": 0.14, "mean_absolute_difference_as_percent_of_the_mean_size": 4.0, "mean_absolute_difference_in_changes_between_members_as_percent_of_their_mean_size": 135.6}, "B2GP-PLYP-D3(BJ) against ωB97M-V": {"on_each_member's_sign": {"agree": 4, "disagree": 0}, "on_each_pair's_order": {"agree": 4, "disagree": 0, "too_close_to_tell": 2}, "mean_difference": 0.0825, "mean_absolute_difference_as_percent_of_the_mean_size": 2.2, "mean_absolute_difference_in_changes_between_members_as_percent_of_their_mean_size": 50.0}, "CCSD(T) against ωB97M-V": {"on_each_member's_sign": {"agree": 4, "disagree": 0}, "on_each_pair's_order": {"agree": 4, "disagree": 0, "too_close_to_tell": 2}, "mean_difference": -0.025, "mean_absolute_difference_as_percent_of_the_mean_size": 0.8, "mean_absolute_difference_in_changes_between_members_as_percent_of_their_mean_size": 35.6}}}, {"quantity": "the threshold at 0 K of dissociative ionisation, in eV", "methods_and_checks": ["A threshold is the least energy that an electron has to bring for the parts at rest, with no barrier or resonance calculated, and a negative one means that the step gives out energy. Single points in PySCF, in a triple-zeta basis with diffuse functions (quadruple zeta for CCSD(T)), on ωB97X-D3(BJ) structures, with a shared spin–orbit shift and, unless the value is vertical, zero-point energy. A member may never have been made. Each ion has the lowest form that any start reached. Other isomers weren't searched for, and may lie lower. The check that follows covers only the members that are marked as within it. On 16 measured thresholds of dissociative ionisation (of halomethanes, three hydrides and three carbonyls), ωB97M-V is off by a mean of 0.25 eV (2.1%), which passes the limit of 3% that was set beforehand, as do its trends."], "members": [{"member": "e⁻ + Hf(NH2) → Hf⁺ + NH2 + 2 e⁻", "note": "In ωB97M-V, Hf⁺ is a mixture of spins (⟨S²⟩ is 0.91, against 0.75 for a pure doublet), and no energy is corrected for that. One determinant may give only part of the spin–orbit lowering of the free Hf⁺, so thresholds that produce it may be too high.", "ωB97M-V": 10.86, "PBE0-D3(BJ)": 10.94, "r²SCAN-D4": 10.89, "B2GP-PLYP-D3(BJ)": 10.92, "CCSD(T)": 10.88}, {"member": "e⁻ + HfCl(NH2) → HfCl⁺ + NH2 + 2 e⁻", "note": "In ωB97M-V, HfCl⁺ is a mixture of spins (⟨S²⟩ is 0.39, against 0.00 for a pure singlet), and no energy is corrected for that.", "ωB97M-V": 11.53, "PBE0-D3(BJ)": 11.44, "r²SCAN-D4": 11.37, "B2GP-PLYP-D3(BJ)": 11.57, "CCSD(T)": 11.65}, {"member": "e⁻ + HfCl2(NH2) → HfCl2⁺ + NH2 + 2 e⁻", "ωB97M-V": 12.08, "PBE0-D3(BJ)": 11.97, "r²SCAN-D4": 11.99, "B2GP-PLYP-D3(BJ)": 12.03, "CCSD(T)": 12.09}, {"member": "e⁻ + HfCl3(NH2) → HfCl3⁺ + NH2 + 2 e⁻", "ωB97M-V": 12.44, "PBE0-D3(BJ)": 12.3, "r²SCAN-D4": 12.27, "B2GP-PLYP-D3(BJ)": 12.42, "CCSD(T)": 12.43}], "agreement": {"margin": 0.05, "all methods": {"on_each_member's_sign": {"agree": 4, "disagree": 0}, "on_each_pair's_order": {"agree": 6, "disagree": 0}}, "PBE0-D3(BJ) against ωB97M-V": {"on_each_member's_sign": {"agree": 4, "disagree": 0}, "on_each_pair's_order": {"agree": 6, "disagree": 0}, "mean_difference": -0.065, "mean_absolute_difference_as_percent_of_the_mean_size": 0.9, "mean_absolute_difference_in_changes_between_members_as_percent_of_their_mean_size": 12.9}, "r²SCAN-D4 against ωB97M-V": {"on_each_member's_sign": {"agree": 4, "disagree": 0}, "on_each_pair's_order": {"agree": 6, "disagree": 0}, "mean_difference": -0.0975, "mean_absolute_difference_as_percent_of_the_mean_size": 1.0, "mean_absolute_difference_in_changes_between_members_as_percent_of_their_mean_size": 12.7}, "B2GP-PLYP-D3(BJ) against ωB97M-V": {"on_each_member's_sign": {"agree": 4, "disagree": 0}, "on_each_pair's_order": {"agree": 6, "disagree": 0}, "mean_difference": 0.0075, "mean_absolute_difference_as_percent_of_the_mean_size": 0.4, "mean_absolute_difference_in_changes_between_members_as_percent_of_their_mean_size": 7.4}, "CCSD(T) against ωB97M-V": {"on_each_member's_sign": {"agree": 4, "disagree": 0}, "on_each_pair's_order": {"agree": 6, "disagree": 0}, "mean_difference": 0.035, "mean_absolute_difference_as_percent_of_the_mean_size": 0.3, "mean_absolute_difference_in_changes_between_members_as_percent_of_their_mean_size": 7.6}}}, {"quantity": "the threshold at 0 K of dissociative attachment, with the electron on what remains, in eV", "methods_and_checks": ["A threshold is the least energy that an electron has to bring for the parts at rest, with no barrier or resonance calculated, and a negative one means that the step gives out energy. Single points in PySCF, in a triple-zeta basis with diffuse functions (quadruple zeta for CCSD(T)), on ωB97X-D3(BJ) structures, with a shared spin–orbit shift and, unless the value is vertical, zero-point energy. A member may never have been made. Each ion has the lowest form that any start reached. Other isomers weren't searched for, and may lie lower. Thresholds of attachment aren't checked against measurements."], "members": [{"member": "e⁻ + HfCl(NH2) → HfCl⁻ + NH2", "ωB97M-V": 4.22, "PBE0-D3(BJ)": 4.01, "r²SCAN-D4": 3.95, "B2GP-PLYP-D3(BJ)": 4.24, "CCSD(T)": 4.19}, {"member": "e⁻ + HfCl2(NH2) → HfCl2⁻ + NH2", "ωB97M-V": 3.17, "PBE0-D3(BJ)": 3.29, "r²SCAN-D4": 3.41, "B2GP-PLYP-D3(BJ)": 3.22, "CCSD(T)": 3.13}, {"member": "e⁻ + HfCl3(NH2) → HfCl3⁻ + NH2", "ωB97M-V": 3.33, "PBE0-D3(BJ)": 3.35, "r²SCAN-D4": 3.39, "B2GP-PLYP-D3(BJ)": 3.33, "CCSD(T)": 3.18}], "agreement": {"margin": 0.05, "all methods": {"on_each_member's_sign": {"agree": 3, "disagree": 0}, "on_each_pair's_order": {"agree": 2, "disagree": 0, "too_close_to_tell": 1}}, "PBE0-D3(BJ) against ωB97M-V": {"on_each_member's_sign": {"agree": 3, "disagree": 0}, "on_each_pair's_order": {"agree": 3, "disagree": 0}, "mean_difference": -0.0233, "mean_absolute_difference_as_percent_of_the_mean_size": 3.3, "mean_absolute_difference_in_changes_between_members_as_percent_of_their_mean_size": 31.4}, "r²SCAN-D4 against ωB97M-V": {"on_each_member's_sign": {"agree": 3, "disagree": 0}, "on_each_pair's_order": {"agree": 2, "disagree": 0, "too_close_to_tell": 1}, "mean_difference": 0.01, "mean_absolute_difference_as_percent_of_the_mean_size": 5.3, "mean_absolute_difference_in_changes_between_members_as_percent_of_their_mean_size": 48.6}, "B2GP-PLYP-D3(BJ) against ωB97M-V": {"on_each_member's_sign": {"agree": 3, "disagree": 0}, "on_each_pair's_order": {"agree": 3, "disagree": 0}, "mean_difference": 0.0233, "mean_absolute_difference_as_percent_of_the_mean_size": 0.7, "mean_absolute_difference_in_changes_between_members_as_percent_of_their_mean_size": 4.8}, "CCSD(T) against ωB97M-V": {"on_each_member's_sign": {"agree": 3, "disagree": 0}, "on_each_pair's_order": {"agree": 2, "disagree": 0, "too_close_to_tell": 1}, "mean_difference": -0.0733, "mean_absolute_difference_as_percent_of_the_mean_size": 2.1, "mean_absolute_difference_in_changes_between_members_as_percent_of_their_mean_size": 11.4}}}]}